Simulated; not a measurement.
{"formula": "CsCuZrS3", "space_group": "Cmcm", "property": "spin–orbit splittings at the band edges", "method": {"name": "r²SCAN with spin–orbit coupling", "program": "dft", "known_error": "In our tests on 11 semiconductors with no atom heavier than tellurium, r²SCAN's split-off energies were typically 5% under the measured ones (in Carrier and Wei, arXiv:cond-mat/0403409), while its gaps are usually too narrow, and its spin splittings have had only one test against measurement (Sakano et al., arXiv:1205.3005)."}, "notes": ["The bands, and so the gap, were made self-consistent with spin–orbit coupling, with no atom moved.", "The crystal has an inversion, which with time reversal keeps every level twofold, so no band's spins are split.", "The remaining notes are on the crystal's structure and ground state.", "r²SCAN puts Cu's and Ag's filled d levels too high, so such a compound's gap is typically 0.6 to 1.1 eV too narrow, and can close."], "structure": {"cell": {"a": 3.786, "b": 15.514, "c": 9.86}, "sites": [["Cs", "4c", 0, 0.258, 0.25], ["Cu", "4c", 0, 0.5338, 0.25], ["Zr", "4a", 0, 0, 0], ["S", "4c", 0, 0.9459, 0.25], ["S", "8f", 0, 0.3901, 0.5521]], "relaxed_in": "r²SCAN", "starting_structure": "a calculated one from the Alexandria database"}, "values": {"r²SCAN_gap_without_the_coupling_eV": 0.87, "r²SCAN_gap_with_the_coupling_eV": 0.87, "valence_top_at": "Γ", "conduction_bottom_at": "Γ", "valence_spin_splitting_meV": 0, "valence_spin_splitting_coefficient_α_eV_Å": 0, "conduction_spin_splitting_meV": 0, "conduction_spin_splitting_coefficient_α_eV_Å": 0}, "measured": ["Measured: band gap 1.42 eV (diffuse reflectance)."], "ground_state": {"method": "r²SCAN", "program": "dft", "energy_above_hull_meV_per_atom": 0, "magnetic_order": "none"}, "notes_on_the_results": {"notes": ["Without the coupling, neither edge is a threefold level that lies clear of the other bands, so no split-off energy is given."]}, "run_times": {"this_property": ["r²SCAN+SOC single point with band energies (12 atoms, 81 k-points, with a search for the band edges over many further k-points): 13 s on 16 vCPUs (AMD EPYC)."]}}